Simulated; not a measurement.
{"formula": "Cu2Ag7", "space_group": "I4/mmm", "property": "relaxed structure and formation energy", "method": {"name": "r²SCAN", "program": "dft", "known_error": "On alloys and other crystals with few anions or none in our tests, it missed measured formation enthalpies by 0.05 eV per atom and volumes by 1.5% on average. Its competing phases and elements may have used any of our builds. Put on one zero, their energies agreed within 0.13 meV per atom in nine of ten, but about one magnetic run in fifty ended in another state."}, "notes": ["A learned potential took the relaxation's first steps, and DFT finished it. No distortion of lower symmetry was looked for, except any that an order of spins or orbitals brings, so the crystal may be unstable against one.", "The hull is built from a list of measured and predicted phases of these elements, in the same method. Most of those were relaxed by a learned potential and then loosely by DFT, which in a few left the potential's cell as it was.", "In our tests the cohesive energies of 22 transition metals missed by 0.4 eV per atom on average, and a compound carries its elements' errors in proportion.", "The states at the Fermi level are averaged over about 0.1 eV.", "A label such as Ag1 counts that element's sites, in the structure's order.", "The formation energy is relative to fcc Cu and fcc Ag."], "values": {"formation_energy_eV_per_atom": 0.058, "energy_above_hull_meV_per_atom": 58, "cohesive_energy_eV_per_atom": 3.04, "band_gap_eV": 0.0, "states_at_fermi_level_per_eV_per_atom": 0.26, "unenhanced_sommerfeld_coefficient_mJ_per_K2_per_mol_of_atoms": 0.62, "density_g_per_cm3": 10.18, "volume_Å3_per_atom": 15.98, "magnetic_order": "none", "dimensions_of_bonding": 3, "is_polar": false, "nearest_neighbours_Å": {"Cu–Ag": 2.68, "Ag–Ag": 2.9}, "neighbours": {"Cu": "8 Ag at 2.68 Å and 4 Cu at 2.90 Å [cuboctahedron]", "Ag1": "8 Cu at 2.68 Å and 4 Ag at 2.90 Å [cuboctahedron]", "Ag2": "4 Cu at 2.68 Å and 8 Ag at 2.90 Å [cuboctahedron]", "Ag3": "12 Ag at 2.90 Å [cuboctahedron]", "Ag4": "12 Ag at 2.90 Å [cuboctahedron]"}, "lowest_mixture_of_other_formulas": [{"formula": "Ag", "share_of_atoms": 0.778}, {"formula": "Cu", "share_of_atoms": 0.222}], "energy_above_that_mixture_meV_per_atom": 58}, "structure": {"cell": {"a": 2.895, "c": 34.324}, "sites": [["Cu", "4e", 0, 0, 0.4497], ["Ag", "2a", 0, 0, 0], ["Ag", "4e", 0, 0, 0.1005], ["Ag", "4e", 0, 0, 0.2201], ["Ag", "4e", 0, 0, 0.3396]], "relaxed_in": "r²SCAN", "before_relaxation": {"source": "a calculated one from the Open Quantum Materials Database", "space_group": "I4/mmm", "cell": {"a": 2.9, "c": 35.534}, "sites": [["Cu", "4e", 0, 0, 0.4488], ["Ag", "2a", 0, 0, 0], ["Ag", "4e", 0, 0, 0.1019], ["Ag", "4e", 0, 0, 0.2206], ["Ag", "4e", 0, 0, 0.3384]]}}, "notes_on_the_results": {"notes": ["Another structure of this formula, one from OQMD in space group I4/mmm too but with its atoms arranged differently, lies 22 meV per atom below the crystal. That structure has a formation energy of 0.036 eV per atom and 16.0 Å³ per atom, and is listed with 9 atoms in its primitive cell. On its own mesh of k-points, that structure's gap is zero in r²SCAN.", "No lower state came from starting with parallel spins."]}, "run_times": {"relaxation_and_ground_state": ["The learned potential PET-MAD, first guess at the structure, which DFT may not use (9 atoms): 19 s on 4 vCPUs (AMD EPYC).", "r²SCAN single point, 5 runs (9 atoms): from 15 s (225 k-points, light settings) to 33 s (576 k-points) on 4 vCPUs (Intel Xeon), summing to 1.9 min.", "r²SCAN relaxation (9 atoms, 324 k-points, 6 steps): 8 s on 16 vCPUs (Intel Xeon).", "r²SCAN single point with band energies (9 atoms, 400 k-points, bands at 176 k-points): 12 s on 16 vCPUs (Intel Xeon).", "Together these used 14 vCPU-minutes."]}}